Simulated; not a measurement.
{"formula": "Rh2In2Sn", "space_group": "P4/mbm", "property": "Bader charges", "method": {"name": "r²SCAN, with Bader's analysis of the density", "program": "our DFT code", "known_error": "In our tests on over 100 crystals, our DFT code's and VASP's mean charges of an element differed by 0.01 e in the median, and by about 0.3 e at most, in perchlorates, where our DFT code's match a calculation with all the electrons."}, "notes": ["A Bader charge is not an oxidation state: in a salt it's usually smaller, and in an alloy it also counts how the atoms share the space.", "Our own script averages the atoms' charges, and gives any maximum of the density on a bond between two like atoms of a non-metal or metalloid to those atoms.", "Electrons between the atoms, as in an electride, count as an atom's unless the density has a maximum there.", "The values leave out spin–orbit coupling."], "caution": "The crystal's structure or ground state is in some doubt; see the notes after the results.", "structure": {"cell": {"a": 7.04, "c": 3.766}, "sites": [["Rh", "4g", 0.1522, 0.6522, 0], ["In", "4h", 0.351, 0.851, 0.5], ["Sn", "2a", 0, 0, 0]], "relaxed_in": "r²SCAN", "starting_structure": "a calculated one from the Alexandria database"}, "values": {"mean_charges_e": {"Rh": -0.76, "In": 0.55, "Sn": 0.42}, "mean_basin_volumes_Å3": {"Rh": 19.1, "In": 17.4, "Sn": 20.4}}, "ground_state": {"method": "r²SCAN", "program": "our DFT code", "energy_above_hull_meV_per_atom": 129, "magnetic_order": "none"}, "notes_on_the_results": {"notes": ["The remaining notes are on the crystal's structure and ground state.", "Another structure of this formula, one from Alexandria in space group P-3m1, lies 119 meV per atom below the crystal."]}, "run_times": {"this_property": ["Our DFT code, r²SCAN single point with Bader charges (10 atoms, 450 k-points): 36 s on 4 vCPUs (Intel Xeon)."]}}